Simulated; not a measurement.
{"what": "the N 1s and Si 2p XPS lines at a defect", "defect": "interstitial H", "place": "1.4 Å into the amorphous Si₃N₄ from interface 1, the metal face, (0001), of Al₀.₂₅Ga₀.₇₅N under Si₃N₄", "stack": "Si₃N₄ on the polar faces of Al₀.₂₅Ga₀.₇₅N", "series": ["XPS lines: interstitial H in a stack of Si₃N₄ on the polar faces of Al₀.₂₅Ga₀.₇₅N, by its depth at interface 1, the metal face, (0001), of Al₀.₂₅Ga₀.₇₅N under Si₃N₄"], "model": "The clean cell has 292 atoms and is 11.5 × 11.5 Å in the plane. It repeats 12 Å of Al₀.₂₅Ga₀.₇₅N and 11 Å of amorphous Si₃N₄, with no vacuum. In the plane the Al₀.₂₅Ga₀.₇₅N has r²SCAN's lattice constant of GaN (a = 3.184 Å). About a quarter of each plane's cations are Al, at random, but its band edges are an ordered alloy's. The film is one small network of about 3.0 g/cm³, which stands in for the glass. 10% of its atoms are H, which its band edges and permittivity leave out. Interface 1 has ten Ga–N and three Al–N bonds to the film. Interface 2 has seven N–Si bonds to the film, with three threefold N atoms left unbonded to it. Both faces' bonding was chosen by counting electrons, to fill every bond and to offset the crystal's polarisation. In r²SCAN the highest filled level, which lies mostly on N in the film, is 0.5 eV over the channel's valence edge. The cell has one twofold N atom, five fourfold N atoms and one fivefold Si atom. The cell has the bonds of a model of Si₃N₄ on the polar faces of GaN. That is one of 48 networks that were annealed by switching bonds under a model of springs, with 21 H atoms on chosen sorts of site. The learned potential PET-MAD relaxed the lowest, and r²SCAN chose among eight for a low energy, a clean gap, a small field in the channel and a usual density. The cell was aged until 47 anneals and pushes with PET-MAD proposed nothing that r²SCAN put 0.01 eV lower. r²SCAN then relaxed its atoms and its period. A real interface has many local structures, and this is only one.", "method": "XPS binding energies by ΔSCF in VASP 6.6.1, with plane waves to 420 eV and PAW potentials, in the screened hybrid HSE06, the meta-GGA r²SCAN and the GGA PBEsol, each self-consistent. A binding energy is the total energy with one core electron taken from one atom, less the ground state's, with the atoms held. The valence electrons relax about the hole. The hole is spherical and has no spin, and the other core electrons are frozen, so there are no multiplets, spin–orbit splittings, satellites or widths. The structures were relaxed beforehand in our DFT code's HSE06. The runs have the one k-point (¼, ¼, ¼). The electron leaves the cell, and the hole's periodic images are removed by this study's own solution of Komsa and Pasquarello's model, with the layers' calculated optical permittivities. That leaves a lone hole at its nearest interface, with the thick layer on each side going on for ever, and with any layer of under 8.5 Å between them as it is. No layer has free carriers. The defect has the lowest form that a search found near its site, from starts that were built by rule or proposed by learned potentials. It's named as it was built, and its bonds show what it became. Only a few of the added and near atoms have a hole. Most near ones were picked for a bond to an added atom or for the largest change of their potential in our DFT code, so they aren't typical. Each charge has the spin that a search for lower electronic states found in our DFT code, and keeps it with the hole. Of the charges that stayed at the defect, those given are up to three that HSE06 has lowest as the Fermi level crosses the gap of Al₀.₂₅Ga₀.₇₅N, with the one at its top, and the neutral one of a bare O vacancy. None under −4 was tried, and those over +4 only for some impurities and added protons. The defect's own images are removed by that model too, with static permittivities, and its cell is lined up with the clean stack at the far atoms. The PAW files are Al_GW, Ga_d, H, N and Si_GW. VASP's warning from BRMIX comes once, as a charged cell's run starts from neutral atoms' densities, and is harmless there. Where mixing didn't settle, a run went on by direct minimisation, and any error from FEXCP is that first try's.", "known_errors": "Against measurements, this study's HSE06 values (r²SCAN's at metals) were off on average by 0.32 eV (28.4%) in 55 shifts of atoms at interfaces or defects (with the right sign in 50 of the 51 of 0.3 eV or more), 0.33 eV (12.1%) in 16 shifts between layers (with the right sign in 16 of the 16 of 0.3 eV or more) and 0.42 eV (42% of a typical shift of 1 eV) in 38 lines counted from another element's or from a metal's Fermi level. Our marks are 25% with nine right signs in ten for each of the first two groups, and 0.5 eV for the third. By those, the first misses. Without GeO₂'s values, whose miss led us to change Ge's PAW file, the first group was 0.29 eV (26.6%) off, and the first misses. 49 more measured values have no calculated one. A measured peak's assignment to a bonding is itself often inferred, and some were measured on another shell, as Ga's and Ge's 3d. Of the shifts in the first two groups, Si's 36 were 0.20 eV (10.8%) off. As a test of the frozen core, HSE06's shifts between gas molecules were set against all-electron ΔSCF in PySCF: N 1s was, on average over 5 shifts, 0.07 eV (2%) off; Si 2p was, on average over 5 shifts, 0.26 eV (12%) too large. In r²SCAN, a cell of twice the area moved six shifts in three clean stacks by up to 0.04 eV (4% of a shift of 1 eV), and a 4 × 4 mesh of k-points by up to 0.01. A shift between two layers includes this model's interface dipole. Its error can only be judged from the band offsets, which have the functional's own error too. In our DFT code's HSE06 its barrier for holes from Al₀.₂₅Ga₀.₇₅N into amorphous Si₃N₄, at its (0001) face, is 0.83 eV (19% of the latter layer's calculated gap) under one laboratory's measurement. Over this study's defects the size checks average 0.02, 0.03 and 0.07 eV at charges 0, ±1 and ±2 (about 9, 3 and 6% of the initial-state changes), though far-reaching forms have none. At ±3 and ±4, where few have one, the correction for the defect's images averages 0.4 eV (25%). No higher charge has one, so those are the least sure. ", "notes": ["With the defect in charge −1, the stack's own bond N155–H156 has broken."], "conventions": "A shift is positive where the binding energy is higher, and counts from a layer's mean line in the clean stack: N 1s from that of the Al₀.₂₅Ga₀.₇₅N and Si 2p from that of the amorphous Si₃N₄. A mean line is that of the layer's regular inner atoms, with their mean initial state and the mean screening of up to three of them. A shift's initial-state part is that of the core's Kohn–Sham level in the ground state, and its final-state part is the rest, which comes from how the hole is screened. Each binding energy is calculated as a difference from the same line in a gas, and put on an absolute scale by the measured N 1s at 405.56 eV in NH₃ (as given in Huang, J. Chem. Theory Comput., 20, 7990, 2024) and Si 2p at 107.3 eV in SiH₄ (as given in Ozaki, arXiv:1607.05544, 2016). A shift uses no measured value. The valence edge of Al₀.₂₅Ga₀.₇₅N is its bulk's, at the layer's middle in the clean stack, in each functional's own bands, and a crystal's includes spin–orbit coupling. Its distance from this cell's last filled level is our DFT code's, with r²SCAN's for PBEsol. A measurement from the Fermi level is higher by that level's height over the edge. An IAO charge is an atom's charge in our DFT code's intrinsic atomic orbitals, in HSE06, without the hole. Atoms keep their numbers in the clean stack. A depth counts from the plane that divides two layers, which an interface's own atoms can lie on either side of. Interface 1 is the metal face, (0001), of Al₀.₂₅Ga₀.₇₅N under Si₃N₄. Interface 2 is the N face, (000-1), of Al₀.₂₅Ga₀.₇₅N under Si₃N₄. Added atoms follow the last. A change is an atom's binding energy with the defect, less its own in the clean stack. Places in Å count from the defect's centre, with z across the layers. A size check is what a cell of twice the area, relaxed again, would add to a line's initial-state part, going by the potential at that atom in our DFT code's HSE06. The values don't include it.", "mean_lines_of_the_clean_stack": [{"line": "N 1s", "layer": "Al₀.₂₅Ga₀.₇₅N", "inner_atoms": 45, "of_which_a_hole_counts_in_the_mean": 1, "shift_eV": "the zero", "N 1s binding energy from the valence edge of Al₀.₂₅Ga₀.₇₅N, eV": {"HSE06": 395.01, "r²SCAN": 395.48, "PBEsol": 395.91}, "standard_deviation_of_their_initial_state_shifts_in_PBEsol_eV": 0.23, "slope_of_the_layer's_initial_state_shifts_along_z_in_PBEsol_eV_per_nm": -0.14, "part of the line that is screening by the other layers, in the continuum model, eV": 0.01}, {"line": "Si 2p", "layer": "amorphous Si₃N₄", "inner_atoms": 28, "of_which_a_hole_counts_in_the_mean": 3, "shift_eV": "the zero", "Si 2p binding energy from the valence edge of Al₀.₂₅Ga₀.₇₅N, eV": {"HSE06": 99.85, "r²SCAN": 100.35, "PBEsol": 100.45}, "standard_deviation_of_their_initial_state_shifts_in_PBEsol_eV": 0.46, "slope_of_the_layer's_initial_state_shifts_along_z_in_PBEsol_eV_per_nm": 0.28, "part of the line that is screening by the other layers, in the continuum model, eV": -0.02}, {"line": "N 1s", "layer": "amorphous Si₃N₄", "inner_atoms": 38, "of_which_a_hole_counts_in_the_mean": 3, "shift_eV": {"HSE06": 0.16, "r²SCAN": 0.19, "PBEsol": 0.14}, "N 1s binding energy from the valence edge of Al₀.₂₅Ga₀.₇₅N, eV": {"HSE06": 395.16, "r²SCAN": 395.67, "PBEsol": 396.05}, "standard_deviation_of_their_initial_state_shifts_in_PBEsol_eV": 0.32, "slope_of_the_layer's_initial_state_shifts_along_z_in_PBEsol_eV_per_nm": 0.28, "part of the line that is screening by the other layers, in the continuum model, eV": -0.02}], "the_same_atoms_in_the_clean_stack": [{"atom": "N253", "place": "1.2 Å into the amorphous Si₃N₄ from interface 1", "bonds_angstrom": {"Si211": 1.717, "Si198": 1.723, "Ga149": 1.898}, "bond_angles_degrees": [110, 111, 117], "iao_charge": -1.07, "N 1s shift, eV": {"HSE06": -0.57, "r²SCAN": -0.53, "PBEsol": -0.54}, "parts_of_PBEsol's_shift_eV": {"initial_state": -1.02, "final_state": 0.48}}, {"atom": "Si229", "place": "2.8 Å into the amorphous Si₃N₄ from interface 1", "bonds_angstrom": {"N240": 1.652, "N291": 1.704, "N242": 1.755, "N285": 1.78}, "iao_charge": 1.46, "Si 2p shift, eV": {"HSE06": -0.71, "r²SCAN": -0.7, "PBEsol": -0.66}, "parts_of_PBEsol's_shift_eV": {"initial_state": -0.66, "final_state": 0.0}}, {"atom": "N155", "place": "1.5 Å into the amorphous Si₃N₄ from interface 1", "bonds_angstrom": {"H156": 1.045, "Si215": 1.782, "Si231": 1.89, "Ga150": 2.174}, "iao_charge": -0.91, "N 1s shift, eV": {"HSE06": 1.37, "r²SCAN": 1.38, "PBEsol": 1.25}, "parts_of_PBEsol's_shift_eV": {"initial_state": 0.75, "final_state": 0.5}}], "with_the_defect": [{"charge": "+1", "net_spin_moment_mu_B": 0, "Fermi levels at which our DFT code's HSE06 has it lowest of the charges that stayed at the defect, in eV over the valence edge of Al₀.₂₅Ga₀.₇₅N where that layer comes nearest, in a gap of 3.72 eV": [0.0, 3.08], "place": "1.5 Å into the amorphous Si₃N₄ from interface 1", "new_bonds_angstrom": {"N253–H293": 1.02}, "atoms_with_a_hole": [{"atom": "N253", "which": "bonded to the added H", "place": "1.2 Å into the amorphous Si₃N₄ from interface 1", "bonds_angstrom": {"H293": 1.022, "Si198": 1.822, "Si211": 1.822, "Ga149": 2.006}, "iao_charge": -0.9, "N 1s shift, eV": {"HSE06": 2.25, "r²SCAN": 2.26, "PBEsol": 2.06}, "parts_of_PBEsol's_shift_eV": {"initial_state": 1.32, "final_state": 0.74}, "change_eV": {"HSE06": 2.82, "r²SCAN": 2.79, "PBEsol": 2.61}, "parts_of_PBEsol's_change_eV": {"initial_state": 2.34, "final_state": 0.27}, "size_check_eV": 0.01}, {"atom": "Si229", "which": "3.1 Å from the defect's centre", "place": "2.8 Å into the amorphous Si₃N₄ from interface 1", "bonds_angstrom": {"N240": 1.653, "N291": 1.698, "N242": 1.759, "N285": 1.774}, "iao_charge": 1.45, "Si 2p shift, eV": {"HSE06": -0.35, "r²SCAN": -0.34, "PBEsol": -0.32}, "parts_of_PBEsol's_shift_eV": {"initial_state": -0.32, "final_state": 0.0}, "change_eV": {"HSE06": 0.36, "r²SCAN": 0.35, "PBEsol": 0.34}, "parts_of_PBEsol's_change_eV": {"initial_state": 0.34, "final_state": 0.0}, "size_check_eV": -0.01}, {"atom": "N155", "which": "3.2 Å from the defect's centre", "place": "1.5 Å into the amorphous Si₃N₄ from interface 1", "bonds_angstrom": {"H156": 1.042, "Si215": 1.785, "Si231": 1.891, "Ga150": 2.186}, "iao_charge": -0.91, "N 1s shift, eV": {"HSE06": 1.73, "r²SCAN": 1.74, "PBEsol": 1.58}, "parts_of_PBEsol's_shift_eV": {"initial_state": 1.09, "final_state": 0.49}, "change_eV": {"HSE06": 0.36, "r²SCAN": 0.35, "PBEsol": 0.33}, "parts_of_PBEsol's_change_eV": {"initial_state": 0.34, "final_state": -0.01}, "size_check_eV": -0.02}], "near_atoms_angstrom": {"H293": [0.0, 0.0, 0.0], "N253": [-0.2, -0.94, -0.34], "Si211": [1.12, -2.02, 0.3], "Si198": [-1.89, -1.39, 0.18], "H156": [-0.9, 2.24, 0.51], "Ga149": [-0.11, -0.89, -2.34], "N242": [0.47, 1.84, 1.66], "N262": [-1.74, -0.91, 1.85], "N135": [0.34, 0.97, -2.62], "N275": [0.88, -2.0, 2.02], "N240": [2.82, 1.03, -0.04], "Si229": [2.18, 1.82, 1.26], "N276": [2.67, -1.63, -0.3], "N155": [-1.64, 2.7, -0.05], "Si225": [-0.41, -1.2, 2.91], "Ga142": [2.23, 1.35, -2.01], "Ga150": [-1.09, 2.26, -2.12]}, "PBEsol's initial-state changes of the near atoms' lines, with no hole, eV": {"N253 1s": 2.34, "Si211 2p": 0.92, "Si198 2p": 0.87, "Ga149 2p": 0.8, "N242 1s": 0.5, "N262 1s": 0.62, "N135 1s": 0.48, "N275 1s": 0.54, "N240 1s": 0.39, "Si229 2p": 0.34, "N276 1s": 0.55, "N155 1s": 0.34, "Si225 2p": 0.45, "Ga142 2p": 0.35, "Ga150 2p": 0.34}}, {"charge": "−1", "net_spin_moment_mu_B": 0, "Fermi levels at which our DFT code's HSE06 has it lowest of the charges that stayed at the defect, in eV over the valence edge of Al₀.₂₅Ga₀.₇₅N where that layer comes nearest, in a gap of 3.72 eV": [3.09, 3.72], "place": "0.9 Å into the amorphous Si₃N₄ from interface 1", "new_bonds_angstrom": {"H156–N242": 1.01, "Si229–H293": 1.48}, "broken_bonds_angstrom": {"N155–H156": 2.48, "Si229–N285": 2.94}, "atoms_with_a_hole": [{"atom": "N253", "which": "3.7 Å from the defect's centre", "place": "1.2 Å into the amorphous Si₃N₄ from interface 1", "bonds_angstrom": {"Si211": 1.726, "Si198": 1.728, "Ga149": 1.906}, "bond_angles_degrees": [110, 110, 116], "iao_charge": -1.08, "N 1s shift, eV": {"HSE06": -0.75, "r²SCAN": -0.7, "PBEsol": -0.71}, "parts_of_PBEsol's_shift_eV": {"initial_state": -1.16, "final_state": 0.45}, "change_eV": {"HSE06": -0.19, "r²SCAN": -0.18, "PBEsol": -0.17}, "parts_of_PBEsol's_change_eV": {"initial_state": -0.14, "final_state": -0.03}, "size_check_eV": 0.0}, {"atom": "Si229", "which": "bonded to the added H", "place": "2.1 Å into the amorphous Si₃N₄ from interface 1", "bonds_angstrom": {"H293": 1.483, "N240": 1.649, "N291": 1.703, "N242": 1.785}, "iao_charge": 1.32, "Si 2p shift, eV": {"HSE06": -1.11, "r²SCAN": -1.11, "PBEsol": -1.08}, "parts_of_PBEsol's_shift_eV": {"initial_state": -1.01, "final_state": -0.07}, "change_eV": {"HSE06": -0.4, "r²SCAN": -0.41, "PBEsol": -0.42}, "parts_of_PBEsol's_change_eV": {"initial_state": -0.35, "final_state": -0.07}, "size_check_eV": -0.01}, {"atom": "N155", "which": "2.7 Å from the defect's centre", "place": "1.4 Å into the amorphous Si₃N₄ from interface 1", "bonds_angstrom": {"Si215": 1.726, "Si231": 1.785, "Ga150": 2.007}, "bond_angles_degrees": [86, 128, 130], "iao_charge": -1.04, "N 1s shift, eV": {"HSE06": -0.49, "r²SCAN": -0.46, "PBEsol": -0.45}, "parts_of_PBEsol's_shift_eV": {"initial_state": -0.68, "final_state": 0.23}, "change_eV": {"HSE06": -1.87, "r²SCAN": -1.84, "PBEsol": -1.7}, "parts_of_PBEsol's_change_eV": {"initial_state": -1.44, "final_state": -0.26}, "size_check_eV": -0.02}], "near_atoms_angstrom": {"H293": [0.0, 0.0, 0.0], "Si229": [0.85, -0.38, 1.16], "H159": [0.33, 2.03, -0.09], "Ga142": [1.27, -1.21, -1.47], "Ga150": [-2.02, -0.27, -1.37], "N240": [1.93, -1.44, 0.51], "N242": [-0.43, -0.74, 2.35], "Al136": [0.28, 1.91, -1.65], "N291": [1.27, 0.95, 2.13], "N135": [-0.6, -1.57, -2.07], "N155": [-2.66, 0.22, 0.47], "H156": [-1.32, -1.14, 2.07], "N121": [1.58, 0.61, -2.2], "N129": [-1.49, 1.45, -2.17], "H186": [0.31, 2.85, 1.05], "Si194": [-0.28, 0.97, 2.96], "Si231": [-2.77, 1.81, 1.27], "N253": [-1.13, -3.48, 0.26]}, "PBEsol's initial-state changes of the near atoms' lines, with no hole, eV": {"Si229 2p": -0.35, "Ga142 2p": -0.41, "Ga150 2p": -0.59, "N240 1s": -0.49, "N242 1s": 1.14, "Al136 2p": -0.41, "N291 1s": -0.25, "N135 1s": -0.46, "N155 1s": -1.44, "N121 1s": -0.37, "N129 1s": -0.34, "Si194 2p": -0.11, "Si231 2p": -0.64}}], "agreement_of_the_functionals_on_the_changes": {"margin": 0.1, "all methods": {"on_each_atom's_sign": {"agree": 6, "disagree": 0}, "on_each_pair's_order": {"agree": 14, "disagree": 0, "too_close_to_tell": 1}}, "r²SCAN against HSE06": {"on_each_atom's_sign": {"agree": 6, "disagree": 0}, "on_each_pair's_order": {"agree": 14, "disagree": 0, "too_close_to_tell": 1}, "mean_difference": -0.00333, "mean_absolute_difference_as_percent_of_the_mean_size": 1.7, "mean_absolute_difference_in_changes_between_atoms_as_percent_of_their_mean_size": 1.4}, "PBEsol against HSE06": {"on_each_atom's_sign": {"agree": 6, "disagree": 0}, "on_each_pair's_order": {"agree": 14, "disagree": 0, "too_close_to_tell": 1}, "mean_difference": -0.015, "mean_absolute_difference_as_percent_of_the_mean_size": 7.8, "mean_absolute_difference_in_changes_between_atoms_as_percent_of_their_mean_size": 7.8}}, "median minutes for one hole on 32 CPUs, with each functional starting from the last one's orbitals": {"PBEsol": 4.9, "r²SCAN": 5.8, "HSE06": 43.0}, "run_times": ["single points of the ground state in VASP, in PBEsol, then r²SCAN, then HSE06, 3 runs (292 to 293 atoms): 3,664 to 5,356 s each on 32 vCPUs (AMD EPYC, Intel Xeon).", "single points with a core hole in VASP, in PBEsol, then r²SCAN, then HSE06, 16 runs (292 to 293 atoms): 2,336 to 5,856 s each on 32 vCPUs (AMD EPYC, Intel Xeon)."]}